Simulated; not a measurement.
{"formula": "MgTe", "space_group": "P6_3/mmc", "property": "point defect", "of": {"defect": "Li on Mg's site"}, "method": {"name": "DD-RSH-CAM supercell at one k-point, with the atoms held where r²SCAN+rVV10 left them after a search in PBEsol, and corrected for its size", "program": "VASP 6.6.1, with our DFT code for the band gap and the permittivities, and pydefect 0.10.1 for the correction", "known_error": "Four deep acceptors' levels were 0.4 to 1.2 eV deeper than measured."}, "notes": ["Charges from +1 to −1 were calculated, in a supercell of 48 atoms whose images lie 10.8 Å apart. There, at one mean-value k-point, away from Γ, VASP relaxed six defect structures with PBEsol, and then, with r²SCAN+rVV10, the best at each charge that the defect held. A relaxation stops, often at its first step in the second functional, once it is predicted to gain under 4 meV more in the first or 8 meV in the second, and that gain is counted. One that runs out of steps may have up to 50 meV left. The size correction (after Kumagai and Oba) uses a static permittivity of 16.5 to 19.9 by axis.", "Only the nearest neighbours are listed, so longer bonds may be left out.", "A shallow level's depth isn't the hybrid's own, since the model takes its mass and permittivity from the study in r²SCAN.", "The remaining notes are on the crystal's structure and ground state.", "The gap in r²SCAN+rVV10 is typically 20 to 30% too narrow, by our tests.", "With spin–orbit coupling a gap in r²SCAN+rVV10 is usually too narrow, so it needn't be nearer the real one than the gap without."], "caution": "Some of these results are doubtful; see the notes after them.", "structure": {"cell": {"a": 4.191, "c": 6.839}, "sites": [["Mg", "2a", 0, 0, 0], ["Te", "2c", "1/3", "2/3", 0.25]], "relaxed_in": "r²SCAN+rVV10", "starting_structure": "a calculated one from the Open Quantum Materials Database"}, "values": {"host_band_gap_eV": 1.68, "stable_charges": [0, -1], "transition_levels": [{"charges": "0/-1", "above_valence_band_eV": 0.02, "below_conduction_band_eV": 1.66, "kind": "shallow acceptor"}]}, "ground_state": {"method": "r²SCAN+rVV10", "program": "our DFT code", "energy_above_hull_meV_per_atom": 23, "magnetic_order": "none"}, "notes_on_the_results": {"notes": ["VASP then ran DD-RSH-CAM on two of the defect's structures and on the perfect cell, with the atoms held. Those are the states that were stable in r²SCAN or might become so, and the hybrid hasn't tested any other charge. The valence-band top is the perfect cell's highest level, moved by r²SCAN's step from its k-point to the true top, and the gap of 1.7 eV is DD-RSH-CAM's by our DFT code. These values leave out spin–orbit coupling, which narrows the ground state's gap by 0.25 eV. DD-RSH-CAM's share of exact exchange falls from 100% at short range to 13% at long range, which is the inverse of the crystal's electronic permittivity, and is half way between at 0.4 Å.", "As the Fermi level rises through the gap, the defect's charge goes from 0 to −1. (0/−1) is shallow: no deeper state of its hole was found, and a hydrogen-like model with a calculated band mass of 0.45 free-electron masses binds it by roughly 0.02 eV. No positive state was found to be stable in the gap.", "Counting from the valence-band top, the study from r²SCAN+rVV10's energies, in HSE06's gap of 1.5 eV, has (0/−1) shallow, about 0.02 eV from the valence-band top by a hydrogen-like model.", "At a charge of −1, it has 6 Te at 2.97 to 3.00 Å and 2 Mg at 3.35 Å, where Mg had 6 Te at 2.96 Å and 2 Mg at 3.42 Å.", "In DD-RSH-CAM some of the charge is in a band at a charge of 0, so that state is left out.", "These further numbers aren't settled. A state at a charge of 0 isn't counted, since some of the charge is in a band. If it is counted, then by DD-RSH-CAM's own states, at 0 and −1, (0/−1) lies 0.17 eV above the valence-band top. The energy of so spread a hole depends on the cell. At its one k-point, the perfect crystal's highest filled level lies 0.18 eV below the valence-band top, and the hole gains up to 0.22 eV by exchange with itself.", "The remaining notes are on the crystal's structure and ground state.", "The crystal lies 23 meV per atom above another structure of this formula, a measured one (COD 1538744) in space group P6_3mc."]}, "run_times": {"this_property": ["Our DFT code, r²SCAN DFPT permittivity and Born charges with their ground state (4 atoms, 196 k-points, 600-point k-mesh for the density and further k-points of its own for the field's response): 27 s on 4 vCPUs (AMD EPYC).", "Our DFT code, RPA@r²SCAN dielectric matrix at one q-point with its ground state (4 atoms, 2×2×2 k-mesh, 934 empty bands, 150 eV screening cutoff): 8 s on 16 vCPUs (AMD EPYC).", "Our DFT code, DD-RSH-CAM single point (4 atoms, 196 k-points): 18 s on 16 vCPUs (AMD EPYC).", "Our DFT code, DD-RSH-CAM's screened stand-in single point with band energies (4 atoms, 196 k-points, bands at 2 k-points): 28 s on 16 vCPUs (AMD EPYC).", "Our DFT code, r²SCAN single point, 2 runs (4 atoms): 4 s (144 k-points) and 6 s (486 k-points) on 4 vCPUs (AMD EPYC).", "Our DFT code, r²SCAN single point with band energies, 3 runs (4 atoms): from 3 s (144 k-points, bands at 21 k-points) to 7 s (144 k-points, bands at 65 k-points) on 4 vCPUs (AMD EPYC), summing to 15 s.", "Our DFT code, HSE06 single point with band energies (4 atoms, 196 k-points, bands at 2 k-points): 23 s on 16 vCPUs (AMD EPYC).", "Our DFT code, r²SCAN DFPT Γ-point phonons, permittivity and Born charges with their ground state (4 atoms, 196 k-points, 600-point k-mesh for the density and further k-points of its own for the field's response): 49 s on 4 vCPUs (AMD EPYC).", "pydefect, finite-size charge corrections, 6 runs: 2 to 4 s each on 4 vCPUs, summing to 15 s.", "Its runs, timed or not, include those on the perfect crystal, and the semilocal search for the defect's structures."]}}